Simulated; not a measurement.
{"formula": "Mg3Cd", "space_group": "P6_3/mmc", "property": "relaxed structure and ground state", "method": {"name": "r²SCAN0", "program": "dft", "in_general": "The crystal is relaxed with density functional theory in a plane-wave PAW code, using r²SCAN0, a hybrid of r²SCAN with a quarter of exact exchange, with spin. DFT starts from a learned potential's guess (PET-MAD or PET-OMat) where that lies near the starting structure, and from the starting structure too where the guess goes far. A few collinear magnetic orders are tried wherever a moment survives, and the relaxation keeps the starting symmetry unless such an order lowers it. All this is at 0 K, for perfectly ordered crystals, without zero-point energy, spin–orbit coupling, a Hubbard U or long-range dispersion forces. Here r²SCAN relaxes each crystal first and searches its magnetic orders. r²SCAN0 then relaxes it again on a coarser k-mesh, and its energy is corrected to the usual mesh by the change that r²SCAN shows between the two. In HSE06, where we tested it, that leaves an error of about 2 meV per atom in an insulator, and up to 20 in a metal. Where both functionals give a crystal no moments and a gap of over 0.15 eV, and r²SCAN shows that the coarser mesh displaces its structure, that is corrected in the same way."}, "notes": ["r²SCAN0 began from r²SCAN's result, and ran on a coarser k-mesh. Its energy is corrected to the usual mesh by the change that r²SCAN shows between the two, which in a metal leaves it uncertain by 5 to 20 meV per atom."], "structure": {"cell": {"a": 6.311, "c": 4.966}, "sites": [["Mg", "6h", 0.8315, 0.663, 0.25], ["Cd", "2c", "1/3", "2/3", 0.25]], "relaxed_in": "r²SCAN0", "starting_structure": "a calculated one from the Materials Project", "before_relaxation": {"space_group": "P6_3/mmc", "cell": {"a": 6.3, "c": 4.947}, "sites": [["Mg", "6h", 0.8325, 0.665, 0.25], ["Cd", "2c", "1/3", "2/3", 0.25]]}}, "values": {"volume_Å3_per_atom": 21.41, "density_g_per_cm3": 3.59, "formation_energy_eV_per_atom": -0.085, "band_gap_eV": 0.0, "magnetic_order": "none"}, "notes_on_the_results": {"notes": ["Relaxed Mg₃Cd: space group P6_3/mmc, 8 atoms in the primitive cell, 21.41 Å³ per atom, 3.59 g/cm³", "Neighbours: Mg has 4 Cd (2 at 3.07 and 2 at 3.16 Å) and 8 Mg (4 at 3.09, 2 at 3.12 and 2 at 3.19 Å) [anticuboctahedron]. Cd has 12 Mg (6 at 3.07 and 6 at 3.16 Å) [anticuboctahedron].", "Formation energy: −0.085 eV per atom, from hcp Mg (space group P6_3/mmc) and hcp Cd (space group P6_3/mmc).", "Magnetism: no moments.", "r²SCAN had relaxed the crystal to 21.35 Å³ per atom.", "Band gap (r²SCAN0): none, so it is a metal."]}, "run_times": {"this_calculation": ["r²SCAN single point, 6 runs (8 atoms): from 4 s (80 k-points) to 8 s (640 k-points) on 4 vCPUs (AMD EPYC), summing to 42 s.", "r²SCAN relaxation (8 atoms, 288 k-points, 5 steps): 12 s on 4 vCPUs (AMD EPYC).", "r²SCAN0 relaxation (8 atoms, 80 k-points, 4 steps): 80 s on 16 vCPUs (Intel Xeon).", "Together these used 25 vCPU-minutes."]}}